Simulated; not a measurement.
{"formula": "TaPd2Pt4", "space_group": "C2/m", "property": "electric field gradients and quadrupole couplings", "method": {"name": "r²SCAN", "program": "our DFT code", "known_error": "These runs use's own PAW data, which differ from the ground state's."}, "notes": ["The gradients are for atoms at rest. Vzz is the tensor's principal value of largest size. A coupling is the size of eQVzz/h, for the isotope's tabulated quadrupole moment Q (Stone, IAEA, INDC(NDS)-0833, 2021). A site's number counts its element's sites in the structure's order.", "Spin–orbit coupling is left out, which can move the gradients at and beside Ta and Pt. In our tests it moved some heavy elements' by next to nothing, and Bi's in Bi₂Se₃ by over half."], "caution": "Some of these results are doubtful; see the notes after them.", "structure": {"cell": {"a": 8.866, "b": 3.919, "c": 6.241, "beta": 98.31}, "sites": [["Ta", "2a", 0, 0, 0], ["Pd", "4i", 0.2854, 0, 0.8637], ["Pt", "4i", 0.1459, 0, 0.4204], ["Pt", "4i", 0.4332, 0, 0.2823]], "relaxed_in": "r²SCAN", "starting_structure": "a calculated one from the Alexandria database"}, "values": {"sites": {"Ta": {"Vzz_1e21_V_per_m2": 7.03, "asymmetry": 0.88, "isotope": "181Ta", "quadrupole_coupling_size_MHz": 539, "highest_NQR_line_MHz": 106}, "Pd": {"Vzz_1e21_V_per_m2": -3.65, "asymmetry": 0.94, "isotope": "105Pd", "quadrupole_coupling_size_MHz": 58.3, "highest_NQR_line_MHz": 15.6}, "Pt1": {"Vzz_1e21_V_per_m2": 6.36, "asymmetry": 0.16, "Vzz_axis": "along its bonds to Pd and Ta"}, "Pt2": {"Vzz_1e21_V_per_m2": -7.11, "asymmetry": 0.31, "Vzz_axis": "at 42° to its shortest bond (to Pd)"}}}, "ground_state": {"method": "r²SCAN", "program": "our DFT code", "energy_above_hull_meV_per_atom": 59, "magnetic_order": "none"}, "notes_on_the_results": {"notes": ["By Löwdin's projections in our DFT code, Pt1's d orbitals hold 8.98 electrons, and dxy + dx²−y² − (dxz + dyz)/2 − dz² is +0.05, with z along the axis of Vzz; Pt2's d orbitals hold 8.97 electrons, and dxy + dx²−y² − (dxz + dyz)/2 − dz² is −0.05, with z along the axis of Vzz. These counts move charge from anions to cations, so they compare only between sites with like neighbours, and to about 0.03 electron. A positive imbalance makes Vzz more positive, but uneven p orbitals, which aren't counted, often outweigh it.", "The gradient at Pd, Pt1 and Pt2 is what is left of large parts that cancel. In our repeats of gradients over 0.3 × 10²¹ V/m² that passed our other checks, our DFT code's and VASP's sizes differed by over a quarter at 3 of 36 sites of Pd.", "At Ta and Pd, a coarser mesh of k-points may change the gradient by up to a quarter, or by 0.04 × 10²¹ V/m² where it is small.", "We haven't compared a gradient at Pt1 and Pt2 with measurement, so the known error doesn't cover it.", "Where the asymmetry is near 1, Vzz's sign and axis say little."]}, "run_times": {"this_property": ["Our DFT code, r²SCAN single point with electric field gradients (7 atoms, 4,032 k-points): 41 s on 16 vCPUs (Intel Xeon).", "Our DFT code, r²SCAN single point with electric field gradients on a coarser k-mesh as a check (7 atoms, 1,920 k-points): 1.7 min on 4 vCPUs (Intel Xeon).", "Our DFT code, r²SCAN single point (7 atoms, 864 k-points): 16 s on 16 vCPUs (AMD EPYC).", "Together these used 22 vCPU-minutes."]}}